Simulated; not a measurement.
{"step": "Mo(N(CH3)2)2* → Mo(N(CH3)2)* + N(CH3)2*", "face": "Mo(321)", "about": "Part of a network of reactions for the thermal atomic layer deposition of Mo on itself. The slab was cut from the crystal at rev-vdW-DF2's lattice (a = 3.149 Å), and is 8.2 Å thick, with its lowest 45% of atoms held. It has narrow (110) terraces, between close-packed steps. In rev-vdW-DF2's tests of this slab with Cl, CO and an adatom, a finer k-mesh than the energies' moved an energy of adsorption by up to 0.02 eV (0.9%), a wider cell (where the site was the same) by 0.010 eV (0.5%), and more held layers by 0.007 eV (0.4%), where the percentages are of those energies' mean size.", "method": "Plane-wave PAW DFT in our DFT code. rev-vdW-DF2 made the structures and vibrations, from starts that learned potentials proposed, and r²SCAN+rVV10, optB88-vdW and RPBE are single points on those structures. optB88-vdW is close kin to rev-vdW-DF2, so their agreement shows little, and RPBE has no dispersion, so it binds large fragments too weakly. A star marks what is adsorbed. Each fragment is alone in its cell on a clean face, where a film that grows is crowded and rough. Energies are electronic, with no zero-point energy unless they say so. The slab is Mo66, with its lowest 30 atoms held, in a cell of 1.11 nm² by 25 Å, with a dipole correction. Its k-mesh is 2×2 shifted for structures and 3×3 for energies, which are extrapolated from a Gaussian smearing of 0.2 eV. Each energy had a search for lower electronic states. rev-vdW-DF2's also tested for a magnet, and the other methods have spin only where it found one. Wavenumbers are with the slab held still, so by the reduced mass the stretch of a bond to one of its atoms is too low, by up to about half where that atom is much the lighter. Reactants and products are each at their lowest found, and apart, from runs that aren't among those timed here. Atoms count as bonded within 1.22 times the sum of their covalent radii plus 0.1 Å, and hollows of different stacking aren't told apart.", "search": "The learned potential PET-MAD began 18 scans and 40 guesses with the bonds half made, and refined the lowest, which it also tried at 24 other places. Another learned potential climbed from 32 copies of the lowest tops. DFT tried 1 of the lowest paths, and a lower one may exist. Moves between sites and conformers are taken to be faster than the step. One calculator jumped between all these structures, which is the likely cause of any warning on its trajectory's energy.", "known_errors": ["Against 15 barriers of small molecules on Ru, Rh, Ir and NiAl, derived from measurements (three are those of functionals that match molecular beams, one of them RPBE), the mean absolute error was 0.41 eV (46% of the mean size) in rev-vdW-DF2, 0.50 (55%) in r²SCAN+rVV10, 0.35 (39%) in optB88-vdW and 0.16 (18%) in RPBE. On average rev-vdW-DF2 put the 7 from the gas 0.56 eV (77%) too low, the 5 splittings on the surface 0.29 eV (31%) too low and the 3 recombinations 0.28 eV (22%) too high. In rev-vdW-DF2, 29 differences between them of over 0.2 eV (0.87 on average) were 58% off, and 86% had the right sign. So rev-vdW-DF2 missed our pass mark (0.2 eV and 25%, with differences under 50% off and 85% right in sign). RPBE met it. Trends between faces are barely tested. No measured case had a halogen, a precursor or a large ligand, or was on Mo or a silicide.", "In all 26 whole reactions that were checked against tabulated enthalpies (of metal halides, carbonyls and RuO₄), all four methods put the way from the gaseous precursor to the film too far uphill, by a mean 1.6 to 1.9 eV a molecule (47% to 57% of the mean size). Their spread doesn't show this error, and how it's shared among the steps is unknown.", "A random 162 steps were searched again on PET-MAD alone, about three times as hard and from another seed. In rev-vdW-DF2 its top was over 0.1 eV lower (about 14% of a typical barrier) in 24, and that much higher in 11. Only 10 of the lower ones were converged saddles that lead to the products, and those were at most 0.5 eV lower.", "As a test of the program alone, VASP made r²SCAN+rVV10 single points on the same structures for 1099 steps of smaller fragments without spin. Its barriers differed from our DFT code's by a mean 0.004 eV (0.6% of their mean size), and by at most 0.03."], "outcome": "The top is a saddle that was converged on DFT's forces, with a negative curvature along its mode. DFT relaxations from its two sides gave the structures before and after it. Those could stop at 0.05 eV/Å, so either may be a shelf and no true minimum.", "top_above_the_reactants_eV": {"rev-vdW-DF2": 0.38, "r²SCAN+rVV10": 0.39, "optB88-vdW": 0.37, "RPBE": 0.37, "range": "0.02 eV, 5% of their mean size (0.02 eV without RPBE)"}, "reaction_energy_eV": {"rev-vdW-DF2": -0.42, "r²SCAN+rVV10": -0.48, "optB88-vdW": -0.43, "RPBE": -0.8, "range": "0.38 eV, 71% of their mean size (0.06 eV without RPBE)", "signs": "agree"}, "rates": {"about": "By transition-state theory, at kT/h over the highest in free energy of the top and the two sides, with no tunnelling, diffusion or count of equivalent paths. Where two fragments meet, a constant is per site, and is to be multiplied by both coverages. The adsorbate's atoms vibrate harmonically on a rigid slab, with imaginary modes and those under 50 cm⁻¹ raised to that, which understates the entropy of what is loosely bound.", "°C": [200, 300, 400], "forward": {"rev-vdW-DF2_zero_point_change_to_the_top_eV": -0.01, "rev-vdW-DF2_prefactor_over_the_top_at_300_°C_per_s": "3.2e+12", "log10_rate_constant_per_s": {"rev-vdW-DF2": [8.5, 9.2, 9.7], "r²SCAN+rVV10": [8.4, 9.2, 9.7], "optB88-vdW": [8.6, 9.3, 9.8], "RPBE": [8.6, 9.3, 9.8], "range": [0.2, 0.1, 0.1], "range_without_RPBE": [0.2, 0.1, 0.1]}}, "backward": {"rev-vdW-DF2_zero_point_change_to_the_top_eV": -0.04, "rev-vdW-DF2_prefactor_over_the_top_at_300_°C_per_s": "1.2e+12", "log10_rate_constant_per_s": {"rev-vdW-DF2": [3.9, 5.4, 6.4], "r²SCAN+rVV10": [3.3, 4.9, 5.9], "optB88-vdW": [4.0, 5.4, 6.4], "RPBE": [0.1, 2.2, 3.7], "range": [3.9, 3.2, 2.7], "range_without_RPBE": [0.7, 0.5, 0.5]}}}, "in_rev-vdW-DF2": {"apart": {"Mo(N(CH3)2)2*": "Mo to 6 Mo; N to 1 Mo (×2)", "Mo(N(CH3)2)*": "Mo to 6 Mo; N to 1 Mo", "N(CH3)2*": "N to 2 Mo"}, "along_the_path": {"before": {"eV_against_the_top_on_the_structures_mesh": -0.37, "parting_Mo1–N6_Å": 2.17, "bonded": "Mo to 6 Mo; N to 1 Mo (×2)"}, "top": {"eV_against_the_top_on_the_structures_mesh": 0.0, "parting_Mo1–N6_Å": 2.56, "bonded": "Mo to 6 Mo; N to 2 Mo; N to 1 Mo"}, "after": {"eV_against_the_top_on_the_structures_mesh": -0.6, "parting_Mo1–N6_Å": 3.76, "bonded": "Mo to 6 Mo; N to 2 Mo; N to 1 Mo"}}, "at_the_top": {"bonds_to_the_slab_Å": {"Mo1–Mo(s)": [2.49, 2.58, 2.65, 3.0, 3.02, 3.14], "N6–Mo(s)": [2.17, 2.55], "N15–Mo(s)": [2.26]}, "own_bonds_Å": {"Mo1–N6": 2.56, "C2–N6": 1.48, "N6–C7": 1.48, "Mo1–N15": 2.14, "C11–N15": 1.48, "N15–C16": 1.47}, "bader_charge_e": -0.73, "bader_charges_e": {"Mo1": 0.4, "C2": 0.28, "N6": -1.13, "C7": 0.29, "C11": 0.28, "N15": -1.1, "C16": 0.29}, "work_function_eV": {"clean": 4.45, "with_it": 3.57}, "d_band_centre_of_the_bonded_atoms_when_clean_eV": -0.19, "largest_move_of_a_slab_atom_Å": 0.22, "wavenumbers_cm-1": "144i 80 90 101 107 116 148 152 168 181 186 232 240 247 253 260 274 304 390 460 487 869 887 998 1009 1054 1059 1086 1095 1096 1098 1175 1187 1360 1369 1382 1383 1396 1398 1400 1406 1418 1421 1426 1440 2832 2837 2841 2852 2885 2887 2895 2910 2916 2926 2931 2970", "structure_Å": "Mo1 0.00 0.00 0.80; C2 -0.49 -2.72 2.84; H3 -0.15 -3.65 3.33; H4 -0.55 -1.91 3.60; H5 -1.52 -2.90 2.47; N6 0.41 -2.34 1.73; C7 1.77 -2.13 2.28; H8 2.13 -3.04 2.80; H9 1.77 -1.31 3.03; H10 2.47 -1.88 1.48; C11 0.61 2.32 2.58; H12 0.60 3.42 2.75; H13 0.42 1.82 3.55; H14 1.61 2.04 2.22; N15 -0.42 1.95 1.58; C16 -1.73 2.21 2.19; H17 -2.54 1.89 1.51; H18 -1.84 1.68 3.15; H19 -1.86 3.30 2.37; Mo(s) -0.99 0.29 -1.47; Mo(s) 1.05 -1.62 -1.52; Mo(s) -0.04 2.69 -0.52; Mo(s) 1.96 0.77 -0.69; Mo(s) -0.97 -2.35 0.06; Mo(s) -2.99 -0.53 0.01; Mo(s) 0.97 -4.20 0.07"}}, "run_times": ["a search for a fragment's poses with the learned potential PET-MAD (85 atoms): 560 s on 16 vCPUs (AMD EPYC).", "a search for a step's saddles with the learned potential PET-MAD (85 atoms): 933 s on 16 vCPUs (Intel Xeon).", "rev-vdW-DF2 search for a saddle and its ends in our DFT code, with the learned potential PET-MAD choosing the steps (85 atoms): 484 s on 16 vCPUs (AMD EPYC).", "rev-vdW-DF2 relaxation of a slab in our DFT code (66 atoms): 29 s on 16 vCPUs (AMD EPYC).", "rev-vdW-DF2 single point on a slab in our DFT code, with a search for lower electronic states, 3 runs (66 to 85 atoms): 16 to 353 s each on 16 vCPUs (AMD EPYC).", "r²SCAN+rVV10 single point on a slab in our DFT code, with a search for lower electronic states, 2 runs (66 to 85 atoms): 117 to 489 s each on 16 vCPUs (AMD EPYC, Intel Xeon).", "optB88-vdW single point on a slab in our DFT code, with a search for lower electronic states, 2 runs (66 to 85 atoms): 36 to 56 s each on 16 vCPUs (AMD EPYC).", "RPBE single point on a slab in our DFT code, with a search for lower electronic states, 2 runs (66 to 85 atoms): 34 to 65 s each on 16 vCPUs (AMD EPYC, Intel Xeon).", "searches for saddles and their ends with a learned potential, and not DFT (85 atoms): 23 s on one shared H100.", "rev-vdW-DF2 force constants of an adsorbate by finite differences in our DFT code, 4 runs (85 atoms): 470 to 752 s each on 16 vCPUs (AMD EPYC, Intel Xeon)."]}